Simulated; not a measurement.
{"material": "amorphous Sc₀.₉Al₀.₁O₁.₅ on monolayer MoS₂", "family": "amorphous insulators on monolayer channels", "design": {"channel": "MoS2", "host": "Sc", "guest": "Al", "share": 0.1, "nitrogen": 0}, "what": "one cell of amorphous Sc₀.₉Al₀.₁O₁.₅", "formula": "Al4Sc38O63", "method": "Quenched from the melt with the learned potential PET-MAD, which also gave the vibrations, and relaxed with its cell in r²SCAN (our DFT code). The gap with vibrations is from one snapshot, so its difference from the gap at rest is noisy. A gap is at Γ. It passes over one filled level for every 20 anions, and up to as many empty ones that are spread over fewer than ten atoms. Our DFT code is version 0.2.0, and VASP is version 6.6.1, in our patched build r10. PET-MAD gives forces in two ways, as the gradient of its energy and by a quicker direct prediction, which needn't agree with it. This cell was quenched with the gradient, and the glasses in the method's own check against measurements with the direct forces. The optical permittivity is from r²SCAN in VASP.", "check_against_measurements": {"summary": "This method failed its check, against 20 barriers for holes by photoemission on MoS₂ and WS₂ of one or more layers. A change of insulator was 1.31 eV off (root mean square), where 0.5 was allowed and predicting no change gives 1.28. The values were 1.0 eV off, and the worst, one each of TiO₂ and ZnO, 2.5 eV. Three changes of channel on silica were 0.95 eV off, against 0.57. Six conduction edges by internal photoemission were from 0.4 eV too low to 1.4 eV too high. These figures are from before hydrogen was tethered to the anions in the melt. The channel's gap, which the barrier for electrons subtracts, is unchecked, as are the density, the permittivity and the bonds.", "properties": {}}, "caveats": ["By our own rule, a cell is partly crystallised if its cations' strongest Bragg peak is over half a perfect crystal's. Glassy ones have 0.15 to 0.4 of it, and some lie between.", "The hybrid's gaps of these glasses can miss those of real films by about 2 eV either way. Silica's is 9.9 eV against a measured 8.9 (Afanas'ev and Stesmans, 2000)."], "quench_ps": 13.8, "partly_crystallised": false, "density_g_cm3": 3.485, "optical_permittivity_zz": 3.941, "gap_ev": {"r2scan": 4.368, "hse06": 5.506, "dielectric_dependent_pbe0": 6.289, "dielectric_dependent_pbe0_with_vibrations": 6.127}, "cations": {"Al": {"anions_around": 4.5, "median_bond_angstrom": 1.802}, "Sc": {"anions_around": 5.711, "median_bond_angstrom": 2.098}}, "largest_force_left_ev_angstrom": 0.017, "structure_from_learned_potential": {"lattice_angstrom": [[11.044, 0.0, 0.0], [0.0, 11.044, 0.0], [0.0, 0.0, 11.044]], "sites_fractional": [["Sc", 0.6098, 0.764, 0.2878], ["O", 0.0212, 0.3449, 0.5353], ["Sc", 0.052, 0.5459, 0.8882], ["Sc", 0.5255, 0.4669, 0.6546], ["Al", 0.9668, 0.0519, 0.9258], ["Sc", 0.9492, 0.208, 0.2145], ["O", 0.0077, 0.1871, 0.8402], ["Sc", 0.3873, 0.1647, 0.0689], ["Sc", 0.1457, 0.0238, 0.1225], ["O", 0.9823, 0.6273, 0.2893], ["Sc", 0.1944, 0.4074, 0.1037], ["O", 0.3618, 0.5077, 0.0532], ["O", 0.7126, 0.787, 0.1386], ["O", 0.6146, 0.0779, 0.785], ["O", 0.5544, 0.5737, 0.2502], ["O", 0.695, 0.9109, 0.3403], ["O", 0.5388, 0.5628, 0.5053], ["Sc", 0.5032, 0.2197, 0.4653], ["O", 0.3431, 0.7055, 0.5908], ["O", 0.0891, 0.4971, 0.7092], ["Sc", 0.8941, 0.4924, 0.1505], ["Sc", 0.1837, 0.214, 0.8818], ["O", 0.7371, 0.6726, 0.4136], ["Al", 0.949, 0.7908, 0.7569], ["Sc", 0.8132, 0.9453, 0.1909], ["O", 0.4695, 0.8309, 0.1747], ["Sc", 0.0735, 0.9585, 0.3972], ["O", 0.6906, 0.0285, 0.0958], ["O", 0.2048, 0.5256, 0.4766], ["O", 0.8282, 0.0611, 0.6341], ["O", 0.3634, 0.2041, 0.8795], ["O", 0.782, 0.5803, 0.0319], ["Sc", 0.2456, 0.0952, 0.5655], ["O", 0.3428, 0.8929, 0.7724], ["Sc", 0.8635, 0.2904, 0.8957], ["O", 0.8964, 0.464, 0.8447], ["Sc", 0.7853, 0.009, 0.4549], ["Sc", 0.3312, 0.8789, 0.2896], ["Sc", 0.4897, 0.4085, 0.178], ["O", 0.4597, 0.797, 0.4077], ["O", 0.0668, 0.5479, 0.0765], ["O", 0.5546, 0.3457, 0.3444], ["Sc", 0.7068, 0.5098, 0.8747], ["Sc", 0.2276, 0.2228, 0.297], ["O", 0.0988, 0.7819, 0.7072], ["Sc", 0.0277, 0.4728, 0.3983], ["O", 0.648, 0.1238, 0.4915], ["O", 0.9377, 0.8114, 0.1042], ["Sc", 0.6944, 0.189, 0.6593], ["O", 0.181, 0.3991, 0.9178], ["O", 0.9291, 0.8539, 0.4149], ["O", 0.8186, 0.7977, 0.6673], ["O", 0.8988, 0.3245, 0.077], ["Sc", 0.4149, 0.875, 0.5656], ["Sc", 0.9845, 0.1812, 0.648], ["O", 0.1819, 0.2151, 0.6895], ["O", 0.3445, 0.4437, 0.6838], ["O", 0.5607, 0.8039, 0.6654], ["Sc", 0.203, 0.3732, 0.5945], ["Sc", 0.373, 0.6262, 0.424], ["Sc", 0.3703, 0.6928, 0.0903], ["O", 0.8404, 0.2947, 0.6869], ["O", 0.809, 0.1081, 0.9028], ["O", 0.5175, 0.5466, 0.8221], ["Sc", 0.3415, 0.4803, 0.8656], ["Sc", 0.1924, 0.8458, 0.8645], ["O", 0.4188, 0.06, 0.6084], ["O", 0.9434, 0.5925, 0.5237], ["O", 0.2157, 0.7792, 0.033], ["O", 0.3207, 0.061, 0.2117], ["O", 0.536, 0.2629, 0.0829], ["Sc", 0.9094, 0.4625, 0.6547], ["O", 0.4839, 0.0325, 0.9803], ["Sc", 0.7608, 0.9516, 0.781], ["Al", 0.8234, 0.7403, 0.0109], ["O", 0.9433, 0.9328, 0.8258], ["Sc", 0.6415, 0.1517, 0.9744], ["O", 0.193, 0.2116, 0.0722], ["Sc", 0.0865, 0.726, 0.1633], ["O", 0.946, 0.697, 0.8859], ["O", 0.2646, 0.6426, 0.8268], ["O", 0.9647, 0.0648, 0.0888], ["Sc", 0.1864, 0.6376, 0.6445], ["O", 0.2975, 0.2404, 0.4654], ["O", 0.2884, 0.6863, 0.265], ["Sc", 0.5858, 0.8802, 0.0344], ["O", 0.5554, 0.3004, 0.6135], ["O", 0.8334, 0.4367, 0.3141], ["O", 0.146, 0.0145, 0.932], ["O", 0.3337, 0.3341, 0.2087], ["Sc", 0.6892, 0.6951, 0.5958], ["O", 0.0915, 0.1093, 0.2857], ["O", 0.4756, 0.7539, 0.9543], ["Al", 0.898, 0.6981, 0.4094], ["O", 0.2604, 0.9386, 0.4578], ["O", 0.7201, 0.5365, 0.6833], ["Sc", 0.4357, 0.0569, 0.7993], ["O", 0.1456, 0.8824, 0.2437], ["O", 0.6863, 0.3341, 0.8937], ["O", 0.8588, 0.0892, 0.3145], ["Sc", 0.4421, 0.7258, 0.7872], ["O", 0.7255, 0.828, 0.911], ["O", 0.087, 0.3557, 0.2609], ["Sc", 0.6627, 0.4925, 0.3722], ["O", 0.0662, 0.0643, 0.5403]]}, "structure_after_r2scan": {"lattice_angstrom": [[10.971, 0.093, -0.084], [0.093, 11.007, -0.027], [-0.084, -0.027, 11.147]], "sites_fractional": [["Sc", 0.6098, 0.7656, 0.2876], ["O", 0.0203, 0.3445, 0.5357], ["Sc", 0.0497, 0.545, 0.8884], ["Sc", 0.5247, 0.4712, 0.6528], ["Al", 0.969, 0.0513, 0.9261], ["Sc", 0.9476, 0.209, 0.2149], ["O", 0.0072, 0.1853, 0.839], ["Sc", 0.3887, 0.1664, 0.071], ["Sc", 0.1477, 0.0267, 0.1212], ["O", 0.9823, 0.6265, 0.29], ["Sc", 0.1952, 0.4072, 0.1021], ["O", 0.3629, 0.506, 0.0543], ["O", 0.7135, 0.7868, 0.1396], ["O", 0.6125, 0.0788, 0.785], ["O", 0.5573, 0.5741, 0.2458], ["O", 0.6952, 0.9128, 0.339], ["O", 0.537, 0.5609, 0.501], ["Sc", 0.503, 0.2252, 0.4609], ["O", 0.3411, 0.7062, 0.589], ["O", 0.0874, 0.4958, 0.7105], ["Sc", 0.8962, 0.4936, 0.1507], ["Sc", 0.1832, 0.2161, 0.8818], ["O", 0.7357, 0.673, 0.4119], ["Al", 0.9487, 0.7889, 0.7578], ["Sc", 0.8148, 0.9434, 0.1911], ["O", 0.4679, 0.8333, 0.1764], ["Sc", 0.0674, 0.9648, 0.3912], ["O", 0.6924, 0.0296, 0.0953], ["O", 0.2035, 0.5237, 0.4783], ["O", 0.8267, 0.0596, 0.6359], ["O", 0.3641, 0.2086, 0.8818], ["O", 0.783, 0.5806, 0.0297], ["Sc", 0.2444, 0.096, 0.5623], ["O", 0.3422, 0.8912, 0.7774], ["Sc", 0.8637, 0.2898, 0.8977], ["O", 0.896, 0.461, 0.843], ["Sc", 0.7864, 0.0078, 0.4553], ["Sc", 0.3304, 0.8815, 0.2911], ["Sc", 0.4921, 0.409, 0.1763], ["O", 0.4602, 0.797, 0.4092], ["O", 0.0663, 0.5482, 0.0761], ["O", 0.5575, 0.3469, 0.3426], ["Sc", 0.7076, 0.5106, 0.8732], ["Sc", 0.2297, 0.2262, 0.2964], ["O", 0.099, 0.7751, 0.7122], ["Sc", 0.0275, 0.4711, 0.3994], ["O", 0.6458, 0.1234, 0.4908], ["O", 0.9379, 0.8101, 0.1026], ["Sc", 0.6912, 0.1887, 0.6593], ["O", 0.1821, 0.4007, 0.9176], ["O", 0.93, 0.8518, 0.4153], ["O", 0.8174, 0.7996, 0.6677], ["O", 0.9012, 0.3257, 0.076], ["Sc", 0.4139, 0.873, 0.567], ["Sc", 0.9823, 0.1793, 0.6489], ["O", 0.1817, 0.2132, 0.6901], ["O", 0.3412, 0.4502, 0.6842], ["O", 0.559, 0.7984, 0.6673], ["Sc", 0.2023, 0.3712, 0.5958], ["Sc", 0.3702, 0.6273, 0.4253], ["Sc", 0.3719, 0.6914, 0.0936], ["O", 0.8375, 0.2948, 0.6837], ["O", 0.8097, 0.1075, 0.9018], ["O", 0.5189, 0.545, 0.823], ["Sc", 0.3464, 0.4767, 0.8677], ["Sc", 0.1918, 0.8432, 0.8667], ["O", 0.4152, 0.0561, 0.6137], ["O", 0.938, 0.5896, 0.522], ["O", 0.2145, 0.7748, 0.0337], ["O", 0.3225, 0.063, 0.2126], ["O", 0.5386, 0.264, 0.0811], ["Sc", 0.9083, 0.4615, 0.6538], ["O", 0.4836, 0.0334, 0.9797], ["Sc", 0.7608, 0.9532, 0.7835], ["Al", 0.8222, 0.7406, 0.0095], ["O", 0.9463, 0.9303, 0.8282], ["Sc", 0.6415, 0.1518, 0.9723], ["O", 0.193, 0.2135, 0.0703], ["Sc", 0.0881, 0.7252, 0.1652], ["O", 0.9406, 0.6954, 0.8847], ["O", 0.2707, 0.6422, 0.828], ["O", 0.9655, 0.0669, 0.0878], ["Sc", 0.1922, 0.6315, 0.6503], ["O", 0.2983, 0.2418, 0.4658], ["O", 0.2875, 0.687, 0.2651], ["Sc", 0.584, 0.8813, 0.0377], ["O", 0.5525, 0.3038, 0.6107], ["O", 0.8352, 0.4335, 0.3109], ["O", 0.1474, 0.0146, 0.9341], ["O", 0.3376, 0.331, 0.2061], ["Sc", 0.6902, 0.6954, 0.5939], ["O", 0.0944, 0.1146, 0.2821], ["O", 0.4768, 0.751, 0.9599], ["Al", 0.8973, 0.6974, 0.4087], ["O", 0.2589, 0.9419, 0.4547], ["O", 0.7182, 0.5379, 0.6825], ["Sc", 0.4325, 0.0573, 0.8006], ["O", 0.144, 0.8859, 0.2414], ["O", 0.6857, 0.3342, 0.892], ["O", 0.8688, 0.0821, 0.3177], ["Sc", 0.4438, 0.7263, 0.7932], ["O", 0.7223, 0.8306, 0.9122], ["O", 0.0886, 0.3583, 0.2589], ["Sc", 0.664, 0.4932, 0.3699], ["O", 0.0633, 0.0659, 0.537]]}, "run_times": ["r²SCAN and HSE06 on the channel in our DFT code, 2 runs (3 to 12 atoms): 8 to 30 s each on 16 vCPUs (AMD EPYC, Intel Xeon).", "melt and quench of the film with PET-MAD, 16 runs (132 atoms): 1,525 to 1,993 s each on 4 vCPUs (AMD EPYC).", "relaxation of the sheet on the film with PET-MAD and D3, 16 runs (168 atoms): 398 to 735 s each on 4 vCPUs (AMD EPYC).", "r²SCAN+rVV10 relaxation of the stack in our DFT code, 16 runs (168 atoms): 62 to 226 s each on 16 vCPUs (AMD EPYC, Intel Xeon).", "melt, quench and vibrations of the glass with PET-MAD, on its energy's gradient, 6 runs (105 atoms): 2,249 to 2,988 s each on 4 vCPUs (Intel Xeon).", "r²SCAN relaxation of the glass in our DFT code, 6 runs (105 atoms): 82 to 464 s each on 16 vCPUs (AMD EPYC, Intel Xeon).", "levels of the glass in our DFT code, once with HSE06 and twice with dielectric-dependent PBE0, 6 runs (105 atoms): 220 to 344 s each on 16 vCPUs (AMD EPYC)."]}